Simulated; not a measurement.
{"formula": "BaAgSeF", "space_group": "P4/nmm", "property": "point defect", "of": {"defect": "Ag on Ba's site"}, "method": {"name": "r²SCAN supercell at one k-point, searched from several starting structures in PBEsol, relaxed in VASP, given its energies by single points in our DFT code, corrected for its size, and set against HSE06's band edges", "program": "VASP 6.6.1 for the supercells' structures, with our DFT code for their energies, our DFT code for the band edges and the permittivity, and pydefect 0.10.1 for the correction", "known_error": "This sort of defect wasn't checked systematically, but donors' levels deeper than 0.1 eV were 0.4 eV from measured ones on average, and anion vacancies' 0.6 eV; formation energies were 0.5 eV off for Schottky and Frenkel pairs, nearly all in halides, and a like calculation of neutral oxygen vacancies was 0.8 eV off. All those tests but the oxygen vacancies' had VASP's energies for the supercells, and not our DFT code's. The cells weren't relaxed again in our DFT code, which would usually change the energies only slightly."}, "notes": ["Charges from +1 to −3 were calculated, in a supercell of 48 atoms whose images lie 9.7 Å apart. There, at one mean-value k-point, away from Γ, VASP relaxed 14 defect structures with PBEsol, and then, with r²SCAN, the best at each charge that the defect held. A relaxation stops, often at its first step in the second functional, once it is predicted to gain under 4 meV more in the first or 8 meV in the second, and that gain is counted. One that runs out of steps may have up to 50 meV left. The size correction (after Kumagai and Oba) uses a static permittivity of 12.7 to 14.8 by axis.", "Where Ag has a partly filled d or f shell, its levels are less sure, since r²SCAN misplaces such a shell.", "The remaining notes are on the crystal's structure and ground state.", "r²SCAN puts Cu's and Ag's filled d levels too high, so such a compound's gap is typically 0.6 to 1.1 eV too narrow, and can close."], "caution": "Some of these results are doubtful; see the notes after them.", "structure": {"origin_choice": 2, "cell": {"a": 4.354, "c": 9.489}, "sites": [["Ag", "2a", 0.75, 0.25, 0], ["Ba", "2c", 0.25, 0.25, 0.3411], ["Se", "2c", 0.25, 0.25, 0.8185], ["F", "2b", 0.75, 0.25, 0.5]], "relaxed_in": "r²SCAN", "starting_structure": "a calculated one from the Materials Project"}, "values": {"host_band_gap_eV": 2.27, "stable_charges": [0, -1], "transition_levels": [{"charges": "0/-1", "above_valence_band_eV": 0.07, "below_conduction_band_eV": 2.19, "kind": "shallow acceptor"}], "formation_energy_with_fermi_level_at_valence_band_top_eV": {"0": 1.78, "-1": 1.85, "-2": 4.6}, "formation_energy_with_fermi_level_in_mid_gap_eV": 0.72, "growth_for_these_energies": {"favours_the_defect": "most", "chemical_potentials_from_elements_at_0_K_eV": {"Ag": -0.18, "Ba": -5.25}, "in_equilibrium_with": ["solid BaF₂ from the Materials Project", "solid AgSe₂ (structure by analogy)", "solid Ag₂Se from the Materials Project"]}, "opposite_growth": {"chemical_potentials_from_elements_at_0_K_eV": {"Ag": 0.0, "Ba": -3.86}, "in_equilibrium_with": ["elemental Ag", "solid BaF₂ from the Materials Project", "solid BaSe from the Materials Project"], "adds_to_formation_energy_eV": 1.21}}, "ground_state": {"method": "r²SCAN", "program": "our DFT code", "energy_above_hull_meV_per_atom": 0, "magnetic_order": "none"}, "notes_on_the_results": {"notes": ["Aligned by the mean electrostatic potential, HSE06's valence-band top lies 0.39 eV below r²SCAN's, and its conduction-band bottom 0.17 eV above r²SCAN's, whose gap is 1.71 eV with the supercell's settings. Unless it is said below, a deep level stays put while those edges move, so its depth changes by that edge's shift.", "The formation energies and levels are from single points in our DFT code with r²SCAN, at the same k-point, on the structures that VASP relaxed: the perfect cell's and the defect's at charges of −1, −2 and −3. The elements' energies are our DFT code's too, as the chemical potentials are. The structures, the spins, the orbitals that decide which states count and the band masses are VASP's. So are r²SCAN's own gap and band edges above.", "The level (0/−1) is shallow: no deeper state of its hole was found by a search that began in PBEsol, and a hydrogen-like model with a calculated band mass of 1.1 free-electron masses binds it by roughly 0.075 eV.", "At a charge of −1, it has 4 Ag at 2.89 to 2.94 Å and 5 Se at 2.93 to 3.53 Å, where Ba had 4 F at 2.65 Å and 4 Se at 3.43 Å (of which 4 F are now 3.81 to 4.00 Å away), and lies 1.4 Å off the site.", "With the Fermi level at the valence-band top, the formation energy is 7.59 eV at a charge of −3. By these runs that charge is never stable, and in a larger cell the defect may not keep it.", "F₂ is taken as no richer than at 1000 K and 1 bar, and all else is at 0 K. With the Fermi level less than 0.41 eV below the conduction-band bottom its energy is below zero, so it would form until it had pushed the Fermi level back.", "At a charge of −2, where it isn't stable, the last carriers may be the band's own, which only so small a cell holds near the defect. Only the nearest neighbours are listed, so longer bonds may be left out."]}, "run_times": {"this_property": ["Our DFT code, r²SCAN single point (8 atoms, 64 k-points): 11 s on 4 vCPUs (AMD EPYC).", "Our DFT code, HSE06 single point (8 atoms, 64 k-points): 13 s on 16 vCPUs (AMD EPYC).", "Our DFT code, r²SCAN single point with band energies (8 atoms, 147 k-points, bands at 4 k-points): 11 s on 4 vCPUs (AMD EPYC).", "Our DFT code, r²SCAN DFPT Γ-point phonons, permittivity and Born charges with their ground state (8 atoms, 72 k-points, further k-points of its own for the field's response): 31 s on 16 vCPUs (AMD EPYC).", "pydefect, finite-size charge corrections, 15 runs: 1 to 6 s each on 4 vCPUs (AMD EPYC), summing to 40 s.", "Our DFT code, r²SCAN single point, 4 runs (48 atoms, 1 k-point): from 15 s to 1.7 min (spin-polarised, charged cell) on 4 vCPUs (Intel Xeon), summing to 3.5 min.", "Its runs, timed or not, include those on the perfect crystal, and any on an element, but not those behind its hull of competing phases."]}}